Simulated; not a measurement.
{"formula": "Ta2Ru5As", "space_group": "Pbam", "property": "Mössbauer parameters", "of": {"nucleus": "99Ru"}, "method": {"name": "r²SCAN", "program": "dft", "known_error": "In our tests its isomer shifts missed 11 measured ones by 0.06 mm/s on average, of a range of 1.9."}, "notes": ["The parameters are for atoms at rest. Velocities are for the γ ray of 89.4 keV. The coupling is eQVzz, for the excited level's tabulated quadrupole moment Q of +231 mb (Stone, IAEA, INDC(NDS)-0833, 2021). A site's number counts its element's sites in the structure's order.", "The isomer shift is against Ru metal, from the density at the nucleus by a straight line that is fitted to the measured shifts of 11 sites. Four of those are complex ions, which we calculated in salts of our own choice. We haven't compared this nucleus's calculated couplings with measured ones.", "Spin–orbit coupling is left out, which can move the gradients at and beside Ta. In our tests it moved some heavy elements' by next to nothing, and Bi's in Bi₂Se₃ by over half.", "Where the asymmetry is near 1, the signs and Vzz's axis say little."], "structure": {"cell": {"a": 5.421, "b": 10.609, "c": 4.046}, "sites": [["Ta", "4g", 0.1631, 0.1434, 0], ["Ru", "2b", 0, 0, 0.5], ["Ru", "4g", 0.1775, 0.3942, 0], ["Ru", "4h", 0.0825, 0.7492, 0.5], ["As", "2d", 0, 0.5, 0.5]], "relaxed_in": "r²SCAN", "starting_structure": "a guess, made by putting other elements into another crystal's structure, and relaxing or resizing it with learned potentials"}, "values": {"sites": {"Ru1": {"isomer_shift_mm_per_s": -0.21, "quadrupole_coupling_mm_per_s": 0.7, "Vzz_1e21_V_per_m2": 9.04, "asymmetry": 0.26, "Vzz_axis": "at 56° to its shortest bond (to Ta)"}, "Ru2": {"isomer_shift_mm_per_s": -0.26, "quadrupole_coupling_mm_per_s": 0.19, "Vzz_1e21_V_per_m2": 2.43, "asymmetry": 0.82, "Vzz_axis": "at 54° to its shortest bond (to As)"}, "Ru3": {"isomer_shift_mm_per_s": -0.12, "quadrupole_coupling_mm_per_s": 0.45, "Vzz_1e21_V_per_m2": 5.76, "asymmetry": 0.27, "Vzz_axis": "at 35° to its shortest bond (to As)"}}, "mean_isomer_shift_mm_per_s": -0.19}, "ground_state": {"method": "r²SCAN", "program": "dft", "energy_above_hull_meV_per_atom": 0, "magnetic_order": "none"}, "notes_on_the_results": {"notes": ["By Löwdin's projections, Ru1's d orbitals hold 7.37 electrons, and dxy + dx²−y² − (dxz + dyz)/2 − dz² is −0.02, with z along the axis of Vzz; Ru2's d orbitals hold 7.41 electrons, and dxy + dx²−y² − (dxz + dyz)/2 − dz² is +0.03, with z along the axis of Vzz; Ru3's d orbitals hold 7.34 electrons, and dxy + dx²−y² − (dxz + dyz)/2 − dz² is +0.05, with z along the axis of Vzz. These counts move charge from anions to cations, so they compare only between sites with like neighbours, and to about 0.03 electron. A positive imbalance makes Vzz more positive, but uneven p orbitals, which aren't counted, often outweigh it."]}, "run_times": {"this_property": ["r²SCAN single point with electric field gradients, 2 runs (16 atoms): 14 s (800 k-points) and 14 s (378 k-points) on 16 vCPUs (AMD EPYC).", "r²SCAN single point (16 atoms, 378 k-points): 24 s on 16 vCPUs (AMD EPYC).", "Together these used 14 vCPU-minutes."]}}